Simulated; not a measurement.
{"formula": "K2Li2ThTe4", "space_group": "C2/m", "property": "spin–orbit splittings at the band edges", "method": {"name": "r²SCAN with spin–orbit coupling", "program": "our DFT code", "known_error": "In our tests on 11 semiconductors with no atom heavier than tellurium, r²SCAN's split-off energies were typically 5% under the measured ones (in Carrier and Wei, arXiv:cond-mat/0403409), while its gaps are usually too narrow, and its spin splittings have had only one test against measurement (Sakano et al., arXiv:1205.3005)."}, "notes": ["The bands, and so the gap, were made self-consistent with spin–orbit coupling, with no atom moved.", "The crystal has an inversion, which with time reversal keeps every level twofold, so no band's spins are split.", "The remaining notes are on the crystal's structure and ground state.", "The gap in r²SCAN+rVV10 is typically 20 to 30% too narrow, by our tests.", "With spin–orbit coupling a gap in r²SCAN+rVV10 is usually too narrow, so it needn't be nearer the real one than the gap without."], "structure": {"cell": {"a": 16.547, "b": 4.558, "c": 8.337, "beta": 110.82}, "sites": [["K", "4i", 0.1375, 0, 0.563], ["Li", "4i", 0.3164, 0, 0.009], ["Th", "2a", 0, 0, 0], ["Te", "4i", 0.2008, 0, 0.1885], ["Te", "4i", 0.484, 0, 0.2471]], "relaxed_in": "r²SCAN+rVV10", "starting_structure": "a calculated one from the Alexandria database"}, "values": {"r²SCAN_gap_without_the_coupling_eV": 1.8, "r²SCAN_gap_with_the_coupling_eV": 1.62, "valence_top_at": "Γ", "conduction_bottom_at": "Γ", "valence_spin_splitting_meV": 0, "valence_spin_splitting_coefficient_α_eV_Å": 0, "conduction_spin_splitting_meV": 0, "conduction_spin_splitting_coefficient_α_eV_Å": 0}, "ground_state": {"method": "r²SCAN+rVV10", "program": "our DFT code", "energy_above_hull_meV_per_atom": 3, "magnetic_order": "none"}, "repeats": [{"of": "a study of the band edges with spin–orbit coupling", "report": ["VASP calculated the crystal again in r²SCAN with spin–orbit coupling, self-consistently and with no atom moved. VASP's levels were taken at the k-points of our DFT code's edges. The bands without the coupling are our DFT code's.", "Band gap with the coupling: 1.61 eV, direct, at Γ.", "Without the coupling, the valence edge at Γ has three levels within 257 meV. With it, the second pair of levels there lies 154 meV lower than the first, and the third 448 meV lower. The closest fit to one threefold level has a split-off energy of 315 meV. That doesn't count as a value, since without the coupling another level lies 475 meV lower, and the coupling here may be strong enough to mingle the two.", "Without the coupling, the conduction edge isn't a threefold level that lies clear of the other bands, so it gets no split-off energy.", "The crystal has an inversion, which with time reversal keeps every level twofold, so no band's spins are split."]}], "notes_on_the_results": {"notes": ["Without the coupling, the valence edge at Γ has three levels within 257 meV. With it, the second pair of levels there lies 153 meV lower than the first, and the third 452 meV lower. The closest fit to one threefold level has a split-off energy of 321 meV. That doesn't count as a value, since without the coupling another level lies 475 meV lower, and the coupling here may be strong enough to mingle the two.", "Without the coupling, the conduction edge isn't a threefold level that lies clear of the other bands, so it gets no split-off energy."]}, "run_times": {"this_property": ["Our DFT code, r²SCAN single point, 2 runs (9 atoms): 11 s (36 k-points) and 15 s (128 k-points) on 4 vCPUs (AMD EPYC).", "Our DFT code, r²SCAN single point with band energies (9 atoms, 36 k-points, bands at 85 k-points): 9 s on 16 vCPUs (Intel Xeon).", "Our DFT code, r²SCAN single point with band energies (9 atoms, 36 k-points, bands at 13 k-points): 8 s on 4 vCPUs (AMD EPYC).", "Our DFT code, r²SCAN+SOC single point with band energies (9 atoms, 36 k-points, with a search for the band edges over many further k-points): 17 s on 16 vCPUs (Intel Xeon).", "Together these used 9.2 vCPU-minutes."]}}